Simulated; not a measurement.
{"formula": "CaZnF4", "space_group": "I4_1/a", "property": "point defect", "of": {"defect": "interstitial Ca"}, "method": {"name": "r²SCAN supercell at one k-point, searched from several starting structures in PBEsol, corrected for its size, and set against HSE06's band edges", "program": "VASP 6.6.1, with our DFT code for the band edges and the permittivity, and pydefect 0.10.1 for the correction", "known_error": "This sort of defect wasn't checked systematically, but donors' levels deeper than 0.1 eV were 0.4 eV from measured ones on average, and anion vacancies' 0.6 eV; formation energies were 0.5 eV off for Schottky and Frenkel pairs, nearly all in halides, and a like calculation of neutral oxygen vacancies was 0.8 eV off."}, "notes": ["Charges from +2 to 0 were calculated, in a supercell of 60 atoms whose images lie 10.0 Å apart. There, at one mean-value k-point, away from Γ, VASP relaxed six defect structures with PBEsol, and then, with r²SCAN, the best at each charge that the defect held. A relaxation stops, often at its first step in the second functional, once it is predicted to gain under 4 meV more in the first or 8 meV in the second, and that gain is counted. One that runs out of steps may have up to 50 meV left. The size correction (after Kumagai and Oba) uses a static permittivity of 10.9 to 13.0 by axis.", "Only its likeliest places were calculated, so a lower one may have been missed. Only the nearest neighbours are listed, so longer bonds may be left out.", "The remaining notes are on the crystal's structure and ground state.", "The gap of a halide in r²SCAN is typically 25 to 35% too narrow, by our tests."], "caution": "Some of these results are doubtful; see the notes after them.", "values": {"stable_charges": null, "transition_levels": null, "formation_energy_with_fermi_level_at_valence_band_top_eV": null, "formation_energy_with_fermi_level_in_mid_gap_eV": null}, "structure": {"origin_choice": 2, "cell": {"a": 5.256, "c": 10.988}, "sites": [["Ca", "4a", 0, 0.25, 0.125], ["Zn", "4b", 0, 0.25, 0.625], ["F", "16f", 0.1795, 0.0095, 0.2857]], "relaxed_in": "r²SCAN", "starting_structure": "a measured one from the Crystallography Open Database"}, "ground_state": {"method": "r²SCAN", "program": "our DFT code", "energy_above_hull_meV_per_atom": 13, "magnetic_order": "none"}, "notes_on_the_results": {"notes": ["The band edges are HSE06's, by our DFT code, 7.8 eV apart. Aligned by the mean electrostatic potential, HSE06's valence-band top lies 1.22 eV below r²SCAN's, and its conduction-band bottom 0.50 eV above r²SCAN's, whose gap is 6.03 eV with the supercell's settings. Unless it is said below, a deep level stays put while those edges move, so its depth changes by that edge's shift.", "The defect's levels aren't settled, since at a charge of 0 the whole cell rearranged. Started from the same rearrangement, the perfect supercell gains nothing that matters in PBEsol, so the rearrangement is the defect's own, and reaches too far for this cell.", "The study goes on without counting those runs of the defect, so none of the numbers below is settled. That leaves no calculated state at a charge of 0, though one there may be stable. It may lie far lower, so any formation energy below may be far too high, and any charge beyond those that were calculated is a guess. As the Fermi level rises through the gap, the defect's charge goes from +2 to +1, then 0. (+2/+1) lies 6.09 eV above the valence-band top and 1.66 eV below the conduction-band bottom: its electron traps itself on a single Zn (one with 6 F neighbours). That comes from the closed shell's own orbital, counted from the band edge, which avoids the self-interaction that spreads such a carrier. This level moves with that edge, so HSE06's shift is no part of its depth. (+1/0) isn't settled: at a charge of 0, a state that holds its electron may be missing. It isn't known whether the defect can turn negative.", "At a charge of +2, it has 8 F at 2.17 to 2.52 Å, and one Zn atom has moved 1.7 Å away from it. At a charge of +1 the defect has the trapped electron. 52% of its orbital is on one Zn, with 29% in all on four F nearby. The Zn's 6 bonds to F, of 1.94 to 2.10 Å, lengthen by between 0.09 and 0.45 Å. The Zn moves 0.24 Å relative to those neighbours.", "Formation energy, not settled: −0.54 eV with the Fermi level in mid-gap (−8.30 eV at the valence-band top and 5.50 eV or less at the conduction-band bottom), under the conditions of growth that favour the defect most, with a chemical potential, counted from the element at 0 K, of −4.96 eV for Ca, in equilibrium with elemental Zn, solid CaF₂ from the Materials Project and solid ZnF₂ from the Materials Project. Under the conditions that favour it least, it costs 5.59 eV more. Where the energy is below zero, the defect would form until it had moved the Fermi level. These energies put the crystal 13 meV per atom above its competing phases of other formulas, which is within the functional's error, so it is taken as level with them, which narrows the chemical potentials' range or fixes them.", "At a charge of +1 the defect can capture a hole from the valence-band top, which frees 6.09 eV. Its luminescence isn't settled, since its levels aren't, so these numbers are only for information. The atoms then move, by 4.8 amu^½ Å in mass-weighted distance, and give 2.79 eV to phonons, so the emission peaks at 3.30 eV. Of that relaxation, 0.80 eV is the correction for the cell's size, mostly for the ions' polarisation beyond it. The motion and its forces are only those within the cell. By the forces that set off that motion, the phonons' mean energy is 37 meV, and so the Huang–Rhys factor is 76. That makes the band 0.75 eV wide at half its height in the cold, and 0.96 eV at 300 K. The two states' parabolas cross 0.98 eV up, which is the classical barrier to capture without light. Any error in HSE06's gap passes into these energies.", "At a charge of 0 at least one starting structure didn't settle, or rearranged the whole cell, and is left out.", "These further numbers aren't settled. A state at a charge of 0 isn't counted, since the whole cell rearranged. If it is counted, then by r²SCAN's own states, at +2 and 0, without the trapped one, (+2/0) lies 1.76 eV below the conduction-band bottom.", "The remaining notes are on the crystal's structure and ground state.", "Learned potentials relaxed some other structures of this formula and put them higher, and DFT didn't calculate them, so one may still be lower."]}, "run_times": {"this_property": ["Our DFT code, r²SCAN single point (12 atoms, 75 k-points): 7 s on 4 vCPUs (AMD EPYC).", "Our DFT code, HSE06 single point (12 atoms, 32 k-points): 13 s on 16 vCPUs (AMD EPYC).", "Our DFT code, r²SCAN single point with band energies (12 atoms, 128 k-points, bands at 4 k-points): 6 s on 4 vCPUs (AMD EPYC).", "Our DFT code, r²SCAN DFPT Γ-point phonons, permittivity and Born charges with their ground state (12 atoms, 75 k-points, further k-points of its own for the field's response): 14 s on 16 vCPUs (AMD EPYC).", "pydefect, finite-size charge corrections, 10 runs: 2 to 3 s each on 4 vCPUs (Intel Xeon), summing to 21 s.", "Its runs, timed or not, include those on the perfect crystal, and any on an element, but not those behind its hull of competing phases."]}}